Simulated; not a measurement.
{"formula": "Al3Te3I", "space_group": "Pnma", "property": "infrared spectrum", "method": {"name": "r²SCAN+rVV10, from the harmonic vibrations at Γ and the Born charges, with the response to a field in r²SCAN", "program": "dft", "known_error": "In our tests of r²SCAN on 200 measured infrared and Raman lines of 41 crystals, half of the frequencies were within 1.6% and nine in ten within 7%, soft ones worst, but no intensity was compared with a measurement."}, "notes": ["By symmetry, the optical modes are 14Ag + 7B1g + 14B2g + 7B3g, seen in Raman spectra alone; 13B1u + 6B2u + 13B3u, seen in infrared spectra alone; and 7Au, seen in neither.", "Only a few kinds of bond are examined in naming a mode's motion, so it may also stretch others.", "The lines are at their harmonic, transverse frequencies. Stability away from Γ wasn't calculated. Intensities are areas, averaged over directions and for a mole of the formula as it's written. A relative one has the largest as 100, and is null where symmetry forbids the line. Brackets give the direction of the field that is absorbed. Only the main shares of the kinetic energy are given.", "The values leave out spin–orbit coupling.", "The remaining notes are on the crystal's structure and ground state.", "The gap in r²SCAN+rVV10 is typically 20 to 30% too narrow, by our tests."], "caution": "Some of these results are doubtful; see the notes after them.", "structure": {"cell": {"a": 11.303, "b": 4.107, "c": 19.886}, "sites": [["Al", "4c", 0.0481, 0.25, 0.1008], ["Al", "4c", 0.1651, 0.25, 0.6324], ["Al", "4c", 0.169, 0.25, 0.9924], ["Te", "4c", 0.0923, 0.25, 0.8657], ["Te", "4c", 0.177, 0.25, 0.4996], ["Te", "4c", 0.2258, 0.25, 0.1904], ["I", "4c", 0.4521, 0.25, 0.8313]], "relaxed_in": "r²SCAN+rVV10", "starting_structure": "a measured one from the Crystallography Open Database"}, "values": {"infrared_active_lines": 32, "strongest_line_cm-1": 263, "its_intensity_km_per_mol": 426, "total_intensity_km_per_mol": 1311, "highest_polar_longitudinal_frequency_cm-1": 413, "lines": [{"frequency_cm-1": 19, "symmetry": "Au", "relative_intensity": null, "raman_active": false, "kinetic_energy": "Te 75%, Al 16%"}, {"frequency_cm-1": 21, "symmetry": "B1u (∥ c)", "relative_intensity": 0, "raman_active": false, "kinetic_energy": "Te 67%, I 19%"}, {"frequency_cm-1": 29, "symmetry": "B1g", "relative_intensity": null, "raman_active": true, "kinetic_energy": "I 79%, Te 18%"}, {"frequency_cm-1": 29, "symmetry": "B3u (∥ a)", "relative_intensity": 0, "raman_active": false, "kinetic_energy": "Te 77%, Al 17%"}, {"frequency_cm-1": 32, "symmetry": "Ag", "relative_intensity": null, "raman_active": true, "kinetic_energy": "Te 68%, I 19%"}, {"frequency_cm-1": 35, "symmetry": "B3g", "relative_intensity": null, "raman_active": true, "kinetic_energy": "I 97%"}, {"frequency_cm-1": 36, "symmetry": "B2g", "relative_intensity": null, "raman_active": true, "kinetic_energy": "Te 58%, I 34%"}, {"frequency_cm-1": 37, "symmetry": "Au", "relative_intensity": null, "raman_active": false, "kinetic_energy": "I 90%"}, {"frequency_cm-1": 37, "symmetry": "B2u (∥ b)", "relative_intensity": 0, "raman_active": false, "kinetic_energy": "I 73%, Te 23%"}, {"frequency_cm-1": 43, "symmetry": "Ag", "relative_intensity": null, "raman_active": true, "kinetic_energy": "I 58%, Te 36%"}, {"frequency_cm-1": 45, "symmetry": "B2g", "relative_intensity": null, "raman_active": true, "kinetic_energy": "Te 63%, I 24%"}, {"frequency_cm-1": 45, "symmetry": "B3g", "relative_intensity": null, "raman_active": true, "kinetic_energy": "Te 83%, Al 16%"}, {"frequency_cm-1": 46, "symmetry": "B1u (∥ c)", "relative_intensity": 0, "raman_active": false, "kinetic_energy": "I 45%, Te 44%"}, {"frequency_cm-1": 46, "symmetry": "B1g", "relative_intensity": null, "raman_active": true, "kinetic_energy": "Te 70%, I 17%"}, {"frequency_cm-1": 47, "symmetry": "B3u (∥ a)", "relative_intensity": 0, "raman_active": false, "kinetic_energy": "I 69%, Te 25%"}, {"frequency_cm-1": 51, "symmetry": "B2g", "relative_intensity": null, "raman_active": true, "kinetic_energy": "Te 52%, I 39%"}, {"frequency_cm-1": 52, "symmetry": "Ag", "relative_intensity": null, "raman_active": true, "kinetic_energy": "Te 64%, I 26%"}, {"frequency_cm-1": 61, "symmetry": "B1g", "relative_intensity": null, "raman_active": true, "kinetic_energy": "Te 85%"}, {"frequency_cm-1": 61, "symmetry": "B3g", "relative_intensity": null, "raman_active": true, "kinetic_energy": "Te 84%"}, {"frequency_cm-1": 62, "symmetry": "B3u (∥ a)", "relative_intensity": 0, "raman_active": false, "kinetic_energy": "Te 61%, I 29%"}, {"frequency_cm-1": 65, "symmetry": "Au", "relative_intensity": null, "raman_active": false, "kinetic_energy": "Te 84%, Al 16%"}, {"frequency_cm-1": 66, "symmetry": "B2u (∥ b)", "relative_intensity": 0, "raman_active": false, "kinetic_energy": "Te 79%, Al 15%"}, {"frequency_cm-1": 66, "symmetry": "Ag", "relative_intensity": null, "raman_active": true, "kinetic_energy": "Te 56%, I 29%"}, {"frequency_cm-1": 66, "symmetry": "B2g", "relative_intensity": null, "raman_active": true, "kinetic_energy": "Te 58%, I 31%"}, {"frequency_cm-1": 68, "symmetry": "B3g", "relative_intensity": null, "raman_active": true, "kinetic_energy": "Te 84%, Al 15%"}, {"frequency_cm-1": 69, "symmetry": "B1g", "relative_intensity": null, "raman_active": true, "kinetic_energy": "Te 81%"}, {"frequency_cm-1": 70, "symmetry": "B1u (∥ c)", "relative_intensity": 0, "raman_active": false, "kinetic_energy": "Te 59%, I 32%"}, {"frequency_cm-1": 75, "symmetry": "B2u (∥ b)", "relative_intensity": 0, "raman_active": false, "kinetic_energy": "Te 87%"}, {"frequency_cm-1": 75, "symmetry": "Au", "relative_intensity": null, "raman_active": false, "kinetic_energy": "Te 87%"}, {"frequency_cm-1": 77, "symmetry": "Ag", "relative_intensity": null, "raman_active": true, "kinetic_energy": "Te 75%"}, {"frequency_cm-1": 80, "symmetry": "B2g", "relative_intensity": null, "raman_active": true, "kinetic_energy": "Te 74%"}, {"frequency_cm-1": 84, "symmetry": "B3u (∥ a)", "relative_intensity": 0, "raman_active": false, "kinetic_energy": "Te 77%"}, {"frequency_cm-1": 85, "symmetry": "B1u (∥ c)", "relative_intensity": 0, "raman_active": false, "kinetic_energy": "Te 68%, I 24%"}, {"frequency_cm-1": 91, "symmetry": "Ag", "relative_intensity": null, "raman_active": true, "kinetic_energy": "Te 68%, I 16%, Al 15%"}, {"frequency_cm-1": 91, "symmetry": "B2g", "relative_intensity": null, "raman_active": true, "kinetic_energy": "Te 62%, I 24%"}, {"frequency_cm-1": 93, "symmetry": "B3u (∥ a)", "relative_intensity": 0, "raman_active": false, "kinetic_energy": "Te 63%, I 26%"}, {"frequency_cm-1": 94, "symmetry": "B1u (∥ c)", "relative_intensity": 0, "raman_active": false, "kinetic_energy": "Te 61%, I 29%"}, {"frequency_cm-1": 110, "symmetry": "B2g", "relative_intensity": null, "raman_active": true, "kinetic_energy": "Te 95%"}, {"frequency_cm-1": 110, "symmetry": "B3u (∥ a)", "relative_intensity": 0, "raman_active": false, "kinetic_energy": "Te 97%"}, {"frequency_cm-1": 110, "symmetry": "Ag", "relative_intensity": null, "raman_active": true, "kinetic_energy": "Te 96%"}, {"frequency_cm-1": 110, "symmetry": "B1u (∥ c)", "relative_intensity": 0, "raman_active": false, "kinetic_energy": "Te 97%"}, {"frequency_cm-1": 133, "symmetry": "B2g", "relative_intensity": null, "raman_active": true, "kinetic_energy": "Te 77%, I 23%"}, {"frequency_cm-1": 134, "symmetry": "B1u (∥ c)", "relative_intensity": 0, "raman_active": false, "kinetic_energy": "Te 80%, I 19%"}, {"frequency_cm-1": 135, "symmetry": "Ag", "relative_intensity": null, "raman_active": true, "kinetic_energy": "Te 73%, I 26%"}, {"frequency_cm-1": 136, "symmetry": "B3u (∥ a)", "relative_intensity": 0, "raman_active": false, "kinetic_energy": "Te 76%, I 24%"}, {"frequency_cm-1": 204, "symmetry": "Ag", "relative_intensity": null, "raman_active": true, "kinetic_energy": "Al 76%, Te 24%", "motion": "stretches Al–Te"}, {"frequency_cm-1": 204, "symmetry": "B2g", "relative_intensity": null, "raman_active": true, "kinetic_energy": "Al 76%, Te 24%", "motion": "stretches Al–Te"}, {"frequency_cm-1": 227, "symmetry": "B1u (∥ c)", "relative_intensity": 2, "raman_active": false, "kinetic_energy": "Al 79%, Te 21%", "motion": "stretches Al–Te"}, {"frequency_cm-1": 227, "symmetry": "B3u (∥ a)", "relative_intensity": 0, "raman_active": false, "kinetic_energy": "Al 79%, Te 21%", "motion": "stretches Al–Te"}, {"frequency_cm-1": 243, "symmetry": "Au", "relative_intensity": null, "raman_active": false, "kinetic_energy": "Al 85%", "motion": "stretches Al–Te"}, {"frequency_cm-1": 243, "symmetry": "B2u (∥ b)", "relative_intensity": 22, "raman_active": false, "kinetic_energy": "Al 85%", "motion": "stretches Al–Te"}, {"frequency_cm-1": 243, "symmetry": "B1g", "relative_intensity": null, "raman_active": true, "kinetic_energy": "Al 85%, Te 15%", "motion": "stretches Al–Te"}, {"frequency_cm-1": 243, "symmetry": "B3g", "relative_intensity": null, "raman_active": true, "kinetic_energy": "Al 85%, Te 15%", "motion": "stretches Al–Te"}, {"frequency_cm-1": 252, "symmetry": "Au", "relative_intensity": null, "raman_active": false, "kinetic_energy": "Al 85%", "motion": "stretches Al–Te"}, {"frequency_cm-1": 253, "symmetry": "B3g", "relative_intensity": null, "raman_active": true, "kinetic_energy": "Al 85%, Te 15%", "motion": "stretches Al–Te"}, {"frequency_cm-1": 253, "symmetry": "B2u (∥ b)", "relative_intensity": 30, "raman_active": false, "kinetic_energy": "Al 85%", "motion": "stretches Al–Te"}, {"frequency_cm-1": 253, "symmetry": "B1g", "relative_intensity": null, "raman_active": true, "kinetic_energy": "Al 85%, Te 15%", "motion": "stretches Al–Te"}, {"frequency_cm-1": 262, "symmetry": "B3g", "relative_intensity": null, "raman_active": true, "kinetic_energy": "Al 84%, Te 16%", "motion": "stretches Al–Te"}, {"frequency_cm-1": 262, "symmetry": "Au", "relative_intensity": null, "raman_active": false, "kinetic_energy": "Al 83%, Te 17%", "motion": "stretches Al–Te"}, {"frequency_cm-1": 263, "symmetry": "B1g", "relative_intensity": null, "raman_active": true, "kinetic_energy": "Al 84%, Te 16%", "motion": "stretches Al–Te"}, {"frequency_cm-1": 263, "symmetry": "B2u (∥ b)", "relative_intensity": 100, "raman_active": false, "kinetic_energy": "Al 83%, Te 17%", "motion": "stretches Al–Te"}, {"frequency_cm-1": 272, "symmetry": "Ag", "relative_intensity": null, "raman_active": true, "kinetic_energy": "Al 88%", "motion": "stretches Al–Te"}, {"frequency_cm-1": 272, "symmetry": "B2g", "relative_intensity": null, "raman_active": true, "kinetic_energy": "Al 88%", "motion": "stretches Al–Te"}, {"frequency_cm-1": 284, "symmetry": "B1u (∥ c)", "relative_intensity": 21, "raman_active": false, "kinetic_energy": "Al 86%", "motion": "stretches Al–Te"}, {"frequency_cm-1": 289, "symmetry": "B3u (∥ a)", "relative_intensity": 53, "raman_active": false, "kinetic_energy": "Al 86%", "motion": "stretches Al–Te"}, {"frequency_cm-1": 306, "symmetry": "Ag", "relative_intensity": null, "raman_active": true, "kinetic_energy": "Al 88%", "motion": "stretches Al–Te"}, {"frequency_cm-1": 308, "symmetry": "B2g", "relative_intensity": null, "raman_active": true, "kinetic_energy": "Al 88%", "motion": "stretches Al–Te"}, {"frequency_cm-1": 320, "symmetry": "B1u (∥ c)", "relative_intensity": 17, "raman_active": false, "kinetic_energy": "Al 89%", "motion": "stretches Al–Te"}, {"frequency_cm-1": 322, "symmetry": "B3u (∥ a)", "relative_intensity": 0, "raman_active": false, "kinetic_energy": "Al 90%", "motion": "stretches Al–Te"}, {"frequency_cm-1": 336, "symmetry": "Ag", "relative_intensity": null, "raman_active": true, "kinetic_energy": "Al 89%", "motion": "stretches Al–Te"}, {"frequency_cm-1": 337, "symmetry": "B2g", "relative_intensity": null, "raman_active": true, "kinetic_energy": "Al 89%", "motion": "stretches Al–Te"}, {"frequency_cm-1": 341, "symmetry": "B1u (∥ c)", "relative_intensity": 9, "raman_active": false, "kinetic_energy": "Al 91%", "motion": "stretches Al–Te"}, {"frequency_cm-1": 342, "symmetry": "B3u (∥ a)", "relative_intensity": 0, "raman_active": false, "kinetic_energy": "Al 89%", "motion": "stretches Al–Te"}, {"frequency_cm-1": 358, "symmetry": "Ag", "relative_intensity": null, "raman_active": true, "kinetic_energy": "Al 89%", "motion": "stretches Al–I and Al–Te"}, {"frequency_cm-1": 362, "symmetry": "B3u (∥ a)", "relative_intensity": 48, "raman_active": false, "kinetic_energy": "Al 90%", "motion": "stretches Al–I"}, {"frequency_cm-1": 367, "symmetry": "B2g", "relative_intensity": null, "raman_active": true, "kinetic_energy": "Al 89%", "motion": "stretches Al–I"}, {"frequency_cm-1": 373, "symmetry": "B1u (∥ c)", "relative_intensity": 2, "raman_active": false, "kinetic_energy": "Al 90%", "motion": "stretches Al–I"}, {"frequency_cm-1": 412, "symmetry": "B1u (∥ c)", "relative_intensity": 0, "raman_active": false, "kinetic_energy": "Al 98%", "motion": "stretches Al–Te"}, {"frequency_cm-1": 412, "symmetry": "B3u (∥ a)", "relative_intensity": 0, "raman_active": false, "kinetic_energy": "Al 98%", "motion": "stretches Al–Te"}, {"frequency_cm-1": 432, "symmetry": "B2g", "relative_intensity": null, "raman_active": true, "kinetic_energy": "Al 97%", "motion": "stretches Al–Te"}, {"frequency_cm-1": 432, "symmetry": "Ag", "relative_intensity": null, "raman_active": true, "kinetic_energy": "Al 97%", "motion": "stretches Al–Te"}]}, "ground_state": {"method": "r²SCAN+rVV10", "program": "dft", "energy_above_hull_meV_per_atom": 0, "magnetic_order": "none"}, "notes_on_the_results": {"notes": ["The Born charges, as means over directions and each element's atoms, are 1.71 for Al, −1.32 for Te and −1.16 for I. A line's dipole needn't follow from the mean Born charges, since their principal values run from 0.63 to 2.80 for Al, from −2.12 to −0.44 for Te and from −2.15 to −0.59 for I.", "The lowest vibration at Γ, at 19 cm⁻¹, is too near zero to tell whether the crystal would distort."]}, "run_times": {"this_property": ["r²SCAN+rVV10 finite-difference Γ-point phonons with their ground state (28 atoms, 20 k-points): 7.7 min on 16 vCPUs (Intel Xeon).", "r²SCAN DFPT permittivity and Born charges with their ground state (28 atoms, 20 k-points, 80-point k-mesh for the density and further k-points of its own for the field's response): 6.9 min on 16 vCPUs (Intel Xeon).", "Together these used 3.9 vCPU-hours."]}}